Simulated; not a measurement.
{"material": "Cu₃Au(111) on ZrO₂(001) (baddeleyite structure)", "family": "metal films on oxides and halides", "design": {"metal": "Cu3Au(111)", "substrate": "ZrO2(001)"}, "interface": "Cu₃Au(111) on ZrO₂(001) (baddeleyite structure)", "metal_structure": "L1₂", "model": "A clean film on a clean face, at 0 K. It is strained to a common cell with at least six of its atoms to a layer, and never to a smaller one or a multiple of that, even where the two lattices match, so it usually meets the face at many different sites. The work of adhesion is the work to part them, or twice the metal's surface energy if that is less. The contact angle follows from it by the Young–Dupré equation.", "method": "r²SCAN+rVV10 with PAW at 450 eV, in the DFT code. The learned potential PET-MAD searched for the face's reconstruction and the film's placing, and DFT relaxed the lowest that it found, with the ceramic's lower half held and the film's outer layers rigid. There is no dipole correction. Each material's crystal and surface energy, and an insulator's band edges, were calculated once beforehand, and aren't among this design's timed runs.", "check_against_measurements": {"summary": "The work of adhesion was compared with published wetting, mostly read at second hand (Harding 1970, Ogino 1973, Li 1992, Gladkikh 2015, and others). Nearly all is of liquid drops, whose works were divided by 0.78, the median ratio of the liquids' measured tensions to the calculated surface energies. On 46 pairs, changes were 0.73 J/m² off, against 0.84 for predicting none, but changes of substrate alone were no better than predicting none, and Fe, Co and Ni on silica came out about 1 J/m² too low. So the least change is supported only for a change of metal. A single contact angle, fitted to all pairs, does better, at 0.60. Pairs that reacted in the laboratory were left out, though some are allowed here, such as Ti on MgO. The angle was not scored, and the height and the barrier are unchecked. Three pairs that were found later, on Y₂O₃ and BaTiO₃, were missed by 0.4 to 0.6 J/m², and leave those figures nearly as they are. Only 16 of the listed crystals were compared, so the rest are unchecked, as are films of Sb, Bi and compounds.", "properties": {"work of adhesion": {"bar": "missed, with an error in a change of 0.73 J/m² where at most 0.45 was allowed, and 73% of signs right where 80% were needed", "least_change_taken_as_resolved": "0.8 J/m²"}}, "failed": {"a work of adhesion's change between two substrates": "an error in a change of 0.68 J/m², against a bar of 0.45 and 0.60 for predicting no change"}}, "known_limit": "The work to part is the strained film's, while the metal's surface energy is the unstrained one. The contact angle, the cap on the work of adhesion and any interface energy therefore mix the two, and may be biased where the strain changes the film's area by over 5%, as it does in this cell. The size of that bias wasn't calculated.", "warnings": ["The film is perfectly ordered, and none of its elements is let gather at a face. Its contact angle is only formal."], "work_of_adhesion_J_per_m2": 0.9, "work_to_part_J_per_m2": 0.9, "work_to_part_before_sides_relax_J_per_m2": 1.16, "work_to_part_by_PET_MAD_J_per_m2": 0.55, "given_back_as_sides_relax_J_per_m2": {"film": 0.11, "ceramic": 0.14}, "contact_angle_degrees": 116, "metal_surface_energy_J_per_m2": 1.63, "ceramic_surface_energy_mean_of_both_faces_J_per_m2": 1.85, "first_layer_above_highest_ceramic_atom_angstrom": 1.94, "first_layer_to_nearest_ceramic_atom": {"Au–O": {"least_angstrom": 2.63, "mean_angstrom": 2.8, "film_atoms": 6, "film_atoms_near_the_least": 5, "near_means_within_angstrom": 0.35}, "Au–Zr": {"least_angstrom": 2.9, "mean_angstrom": 3.33, "film_atoms": 6, "film_atoms_near_the_least": 2, "near_means_within_angstrom": 0.35}, "Cu–O": {"least_angstrom": 1.97, "mean_angstrom": 2.57, "film_atoms": 18, "film_atoms_near_the_least": 8, "near_means_within_angstrom": 0.35}, "Cu–Zr": {"least_angstrom": 2.93, "mean_angstrom": 3.29, "film_atoms": 18, "film_atoms_near_the_least": 10, "near_means_within_angstrom": 0.35}}, "in_the_top_angstrom_of_a_cell_of_the_bare_face": "2 O and 1 Zr", "area_angstrom2": 134.2, "film_principal_strains": [-0.0237, -0.0419], "angle_as_laid_between_film_shortest_in_plane_bond_and_face_shortest_repeat_degrees": 0.0, "k_mesh": [5, 1, 1], "electron_barrier_with_HSE06_edges_eV": 1.43, "ceramic_HSE06_gap_on_its_mesh_eV": 5.23, "barrier_range_over_the_middle_atoms_eV": 0.49, "barrier_definition": "The bulk's HSE06 conduction edge, lined up on the electrostatic potential at the slab's middle atoms, less the slab's r²SCAN+rVV10 Fermi level. The range is the span of those atoms' line-ups. That span is between single sites of a thin, relaxed slab, and isn't the mean's error. In 173 test designs the innermost atoms alone moved the mean by at most about 0.25 eV.", "bulk_HSE06_and_r2SCAN_edges_seconds_on_16_CPUs": 103, "crystals": ["ZrO₂ is indexed in P21/c, with a = 5.131 Å, b = 5.232 Å, c = 5.290 Å, β = 99.2°, as DFT relaxed it.", "Cu₃Au is indexed in Pm-3m, with a = 3.716 Å, as DFT relaxed it. It started from the Crystallography Open Database's entry 9013496, which PET-MAD relaxed first."], "structure_relaxed_by_PET_MAD": {"cell_angstrom": [[5.131, 0.0, 0.0], [0.0, 26.162, 0.0], [0.0, 0.0, 29.628]], "elements": ["O", "O", "O", "O", "O", "O", "O", "O", "O", "O", "Zr", "Zr", "Zr", "Zr", "Zr", "Zr", "Zr", "Zr", "Zr", "Zr", "O", "O", "O", "O", "O", "O", "O", "O", "O", "O", "O", "O", "O", "O", "O", "O", "O", "O", "O", "O", "Zr", "Zr", "Zr", "Zr", "Zr", "Zr", "Zr", "Zr", "Zr", "Zr", "O", "O", "O", "O", "O", "O", "O", "O", "O", "O", "O", "O", "O", "O", "O", "O", "O", "O", "O", "O", "Zr", "Zr", "Zr", "Zr", "Zr", "Zr", "Zr", "Zr", "Zr", "Zr", "O", "O", "O", "O", "O", "O", "O", "O", "O", "O", "O", "O", "O", "O", "O", "O", "O", "O", "O", "O", "Zr", "Zr", "Zr", "Zr", "Zr", "Zr", "Zr", "Zr", "Zr", "Zr", "O", "O", "O", "O", "O", "O", "O", "O", "O", "O", "Cu", "Cu", "Cu", "Cu", "Cu", "Cu", "Cu", "Cu", "Cu", "Cu", "Cu", "Cu", "Cu", "Cu", "Cu", "Cu", "Cu", "Cu", "Au", "Au", "Au", "Au", "Au", "Au", "Cu", "Cu", "Cu", "Cu", "Cu", "Cu", "Cu", "Cu", "Cu", "Cu", "Cu", "Cu", "Cu", "Cu", "Cu", "Cu", "Cu", "Cu", "Au", "Au", "Au", "Au", "Au", "Au", "Cu", "Cu", "Cu", "Cu", "Cu", "Cu", "Cu", "Cu", "Cu", "Cu", "Cu", "Cu", "Cu", "Cu", "Cu", "Cu", "Cu", "Cu", "Au", "Au", "Au", "Au", "Au", "Au", "Cu", "Cu", "Cu", "Cu", "Cu", "Cu", "Cu", "Cu", "Cu", "Cu", "Cu", "Cu", "Cu", "Cu", "Cu", "Cu", "Cu", "Cu", "Au", "Au", "Au", "Au", "Au", "Au"], "positions_angstrom": [[1.502, 1.522, 5.5], [1.502, 6.755, 5.5], [1.502, 11.987, 5.5], [1.502, 17.219, 5.5], [1.502, 22.452, 5.5], [3.831, 4.196, 5.853], [3.831, 9.428, 5.853], [3.831, 14.66, 5.853], [3.831, 19.893, 5.853], [3.831, 25.125, 5.853], [0.28, 0.241, 6.418], [0.28, 5.473, 6.418], [0.28, 10.706, 6.418], [0.28, 15.938, 6.418], [0.28, 21.17, 6.418], [2.656, 2.786, 6.655], [2.656, 8.018, 6.655], [2.656, 13.25, 6.655], [2.656, 18.483, 6.655], [2.656, 23.715, 6.655], [4.166, 1.551, 7.164], [4.166, 6.784, 7.164], [4.166, 12.016, 7.164], [4.166, 17.248, 7.164], [4.166, 22.481, 7.164], [1.073, 3.913, 7.59], [1.073, 9.145, 7.59], [1.073, 14.378, 7.59], [1.073, 19.61, 7.59], [1.073, 24.842, 7.59], [1.43, 1.223, 8.071], [1.43, 6.456, 8.071], [1.43, 11.688, 8.071], [1.43, 16.92, 8.071], [1.43, 22.153, 8.071], [3.413, 3.55, 8.598], [3.413, 8.782, 8.598], [3.413, 14.015, 8.598], [3.413, 19.247, 8.598], [3.413, 24.48, 8.598], [5.085, 2.394, 9.004], [5.085, 7.626, 9.004], [5.085, 12.858, 9.004], [5.085, 18.091, 9.004], [5.085, 23.323, 9.004], [2.214, 4.996, 9.369], [2.214, 10.229, 9.369], [2.214, 15.461, 9.369], [2.214, 20.693, 9.369], [2.214, 25.926, 9.369], [3.872, 0.945, 9.763], [3.872, 6.177, 9.763], [3.872, 11.41, 9.763], [3.872, 16.642, 9.763], [3.872, 21.874, 9.763], [0.624, 3.881, 10.402], [0.624, 9.114, 10.402], [0.624, 14.346, 10.402], [0.624, 19.578, 10.402], [0.624, 24.811, 10.402], [1.073, 1.328, 10.756], [1.084, 6.564, 10.754], [1.085, 11.788, 10.745], [1.087, 17.033, 10.727], [1.086, 22.266, 10.745], [2.984, 4.283, 11.268], [3.004, 9.502, 11.255], [2.986, 14.754, 11.278], [2.987, 19.992, 11.266], [2.994, 25.21, 11.273], [4.639, 0.223, 11.676], [4.635, 5.463, 11.668], [4.651, 10.68, 11.664], [4.652, 15.922, 11.65], [4.652, 21.142, 11.657], [1.749, 2.865, 12.026], [1.785, 8.087, 12.038], [1.77, 13.312, 12.03], [1.764, 18.553, 12.023], [1.772, 23.782, 12.037], [3.43, 1.682, 12.453], [3.46, 6.909, 12.488], [3.47, 12.148, 12.447], [3.47, 17.407, 12.402], [3.478, 22.624, 12.444], [0.23, 3.972, 12.984], [0.31, 9.228, 13.006], [0.264, 14.441, 12.981], [0.276, 19.694, 12.994], [0.288, 24.918, 13.011], [0.629, 1.286, 13.552], [0.668, 6.535, 13.52], [0.704, 11.786, 13.511], [0.676, 16.992, 13.46], [0.733, 22.237, 13.51], [2.583, 3.671, 13.894], [2.744, 8.951, 13.869], [2.616, 14.087, 13.919], [2.668, 19.37, 13.892], [2.689, 24.623, 13.931], [4.167, 2.468, 14.318], [4.234, 7.695, 14.374], [4.221, 12.92, 14.327], [4.198, 18.12, 14.302], [4.228, 23.342, 14.316], [1.41, 5.019, 14.707], [1.54, 10.29, 14.675], [1.445, 15.49, 14.66], [1.48, 20.709, 14.702], [1.448, 25.928, 14.729], [2.993, 1.088, 15.212], [3.04, 6.266, 15.189], [3.199, 11.414, 15.173], [3.073, 16.674, 15.078], [3.261, 21.818, 15.183], [-0.121, 3.892, 15.519], [0.414, 8.832, 15.554], [0.013, 14.32, 15.537], [0.22, 19.312, 15.526], [0.244, 24.481, 15.574], [7.745, 14.877, 17.664], [5.224, 36.706, 17.616], [7.74, 23.662, 17.643], [5.226, 19.245, 17.49], [7.921, 32.329, 17.211], [5.32, 27.946, 17.588], [6.503, 17.008, 17.602], [3.956, 38.82, 17.671], [6.528, 25.794, 17.685], [3.879, 21.495, 17.211], [6.517, 34.55, 17.344], [4.139, 30.11, 17.379], [5.24, 14.865, 17.461], [7.846, 36.701, 17.551], [5.252, 23.667, 17.438], [7.837, 19.3, 17.663], [5.439, 32.374, 17.672], [7.844, 27.93, 17.176], [3.925, 17.056, 17.557], [6.529, 38.82, 17.469], [3.942, 25.807, 17.62], [6.46, 21.46, 17.532], [3.938, 34.501, 17.628], [6.714, 30.146, 17.587], [5.262, 16.325, 19.723], [7.805, 38.143, 19.789], [5.275, 25.056, 19.808], [7.807, 20.72, 19.757], [5.228, 33.776, 19.812], [7.914, 29.38, 19.693], [3.967, 18.518, 19.756], [6.534, 14.146, 19.76], [4.022, 27.245, 19.78], [6.545, 22.879, 19.786], [3.964, 35.962, 19.804], [6.548, 31.563, 19.818], [7.822, 16.349, 19.805], [5.268, 38.136, 19.779], [7.851, 25.054, 19.823], [5.216, 20.676, 19.714], [7.754, 33.724, 19.681], [5.289, 29.427, 19.752], [6.52, 18.53, 19.779], [3.984, 14.164, 19.785], [6.592, 27.264, 19.793], [4.004, 22.86, 19.68], [6.539, 35.932, 19.759], [3.966, 31.589, 19.675], [7.831, 17.806, 21.983], [5.266, 39.607, 21.983], [7.831, 26.526, 21.983], [5.266, 22.166, 21.983], [7.831, 35.247, 21.983], [5.266, 30.887, 21.983], [3.983, 15.626, 21.983], [6.549, 37.427, 21.983], [3.983, 24.346, 21.983], [6.549, 19.986, 21.983], [3.983, 33.067, 21.983], [6.549, 28.706, 21.983], [5.266, 17.806, 21.983], [7.831, 39.607, 21.983], [5.266, 26.526, 21.983], [7.831, 22.166, 21.983], [5.266, 35.247, 21.983], [7.831, 30.887, 21.983], [6.549, 15.626, 21.983], [3.983, 37.427, 21.983], [6.549, 24.346, 21.983], [3.983, 19.986, 21.983], [6.549, 33.067, 21.983], [3.983, 28.706, 21.983], [7.831, 14.899, 24.128], [5.266, 36.7, 24.128], [7.831, 23.62, 24.128], [5.266, 19.259, 24.128], [7.831, 32.34, 24.128], [5.266, 27.98, 24.128], [6.549, 17.079, 24.128], [3.983, 38.88, 24.128], [6.549, 25.8, 24.128], [3.983, 21.439, 24.128], [6.549, 34.52, 24.128], [3.983, 30.16, 24.128], [5.266, 14.899, 24.128], [7.831, 36.7, 24.128], [5.266, 23.62, 24.128], [7.831, 19.259, 24.128], [5.266, 32.34, 24.128], [7.831, 27.98, 24.128], [3.983, 17.079, 24.128], [6.549, 38.88, 24.128], [3.983, 25.8, 24.128], [6.549, 21.439, 24.128], [3.983, 34.52, 24.128], [6.549, 30.16, 24.128]]}, "structure_relaxed_by_DFT": {"cell_angstrom": [[5.131, 0.0, 0.0], [0.0, 26.162, 0.0], [0.0, 0.0, 29.628]], "elements": ["O", "O", "O", "O", "O", "O", "O", "O", "O", "O", "Zr", "Zr", "Zr", "Zr", "Zr", "Zr", "Zr", "Zr", "Zr", "Zr", "O", "O", "O", "O", "O", "O", "O", "O", "O", "O", "O", "O", "O", "O", "O", "O", "O", "O", "O", "O", "Zr", "Zr", "Zr", "Zr", "Zr", "Zr", "Zr", "Zr", "Zr", "Zr", "O", "O", "O", "O", "O", "O", "O", "O", "O", "O", "O", "O", "O", "O", "O", "O", "O", "O", "O", "O", "Zr", "Zr", "Zr", "Zr", "Zr", "Zr", "Zr", "Zr", "Zr", "Zr", "O", "O", "O", "O", "O", "O", "O", "O", "O", "O", "O", "O", "O", "O", "O", "O", "O", "O", "O", "O", "Zr", "Zr", "Zr", "Zr", "Zr", "Zr", "Zr", "Zr", "Zr", "Zr", "O", "O", "O", "O", "O", "O", "O", "O", "O", "O", "Cu", "Cu", "Cu", "Cu", "Cu", "Cu", "Cu", "Cu", "Cu", "Cu", "Cu", "Cu", "Cu", "Cu", "Cu", "Cu", "Cu", "Cu", "Au", "Au", "Au", "Au", "Au", "Au", "Cu", "Cu", "Cu", "Cu", "Cu", "Cu", "Cu", "Cu", "Cu", "Cu", "Cu", "Cu", "Cu", "Cu", "Cu", "Cu", "Cu", "Cu", "Au", "Au", "Au", "Au", "Au", "Au", "Cu", "Cu", "Cu", "Cu", "Cu", "Cu", "Cu", "Cu", "Cu", "Cu", "Cu", "Cu", "Cu", "Cu", "Cu", "Cu", "Cu", "Cu", "Au", "Au", "Au", "Au", "Au", "Au", "Cu", "Cu", "Cu", "Cu", "Cu", "Cu", "Cu", "Cu", "Cu", "Cu", "Cu", "Cu", "Cu", "Cu", "Cu", "Cu", "Cu", "Cu", "Au", "Au", "Au", "Au", "Au", "Au"], "positions_angstrom": [[1.502, 1.522, 5.5], [1.502, 6.755, 5.5], [1.502, 11.987, 5.5], [1.502, 17.219, 5.5], [1.502, 22.452, 5.5], [3.831, 4.196, 5.853], [3.831, 9.428, 5.853], [3.831, 14.66, 5.853], [3.831, 19.893, 5.853], [3.831, 25.125, 5.853], [0.28, 0.241, 6.418], [0.28, 5.473, 6.418], [0.28, 10.706, 6.418], [0.28, 15.938, 6.418], [0.28, 21.17, 6.418], [2.656, 2.786, 6.655], [2.656, 8.018, 6.655], [2.656, 13.25, 6.655], [2.656, 18.483, 6.655], [2.656, 23.715, 6.655], [4.166, 1.551, 7.164], [4.166, 6.784, 7.164], [4.166, 12.016, 7.164], [4.166, 17.248, 7.164], [4.166, 22.481, 7.164], [1.073, 3.913, 7.59], [1.073, 9.145, 7.59], [1.073, 14.378, 7.59], [1.073, 19.61, 7.59], [1.073, 24.842, 7.59], [1.43, 1.223, 8.071], [1.43, 6.456, 8.071], [1.43, 11.688, 8.071], [1.43, 16.92, 8.071], [1.43, 22.153, 8.071], [3.413, 3.55, 8.598], [3.413, 8.782, 8.598], [3.413, 14.015, 8.598], [3.413, 19.247, 8.598], [3.413, 24.48, 8.598], [5.085, 2.394, 9.004], [5.085, 7.626, 9.004], [5.085, 12.858, 9.004], [5.085, 18.091, 9.004], [5.085, 23.323, 9.004], [2.214, 4.996, 9.369], [2.214, 10.229, 9.369], [2.214, 15.461, 9.369], [2.214, 20.693, 9.369], [2.214, 25.926, 9.369], [3.872, 0.945, 9.763], [3.872, 6.177, 9.763], [3.872, 11.41, 9.763], [3.872, 16.642, 9.763], [3.872, 21.874, 9.763], [0.624, 3.881, 10.402], [0.624, 9.114, 10.402], [0.624, 14.346, 10.402], [0.624, 19.578, 10.402], [0.624, 24.811, 10.402], [1.07, 1.333, 10.725], [1.079, 6.572, 10.727], [1.084, 11.794, 10.717], [1.084, 17.039, 10.704], [1.086, 22.27, 10.717], [2.979, 4.294, 11.258], [2.994, 9.518, 11.248], [2.98, 14.771, 11.272], [2.984, 20.0, 11.256], [2.991, 25.22, 11.26], [4.637, 0.236, 11.68], [4.633, 5.479, 11.678], [4.648, 10.69, 11.674], [4.652, 15.932, 11.662], [4.653, 21.152, 11.665], [1.742, 2.868, 12.032], [1.773, 8.094, 12.056], [1.77, 13.313, 12.039], [1.764, 18.556, 12.037], [1.774, 23.783, 12.044], [3.427, 1.698, 12.414], [3.451, 6.926, 12.454], [3.487, 12.183, 12.402], [3.471, 17.424, 12.378], [3.483, 22.639, 12.41], [0.221, 3.99, 12.961], [0.287, 9.248, 12.993], [0.262, 14.459, 12.963], [0.271, 19.71, 12.975], [0.284, 24.934, 12.987], [0.629, 1.312, 13.498], [0.66, 6.553, 13.477], [0.722, 11.809, 13.469], [0.675, 17.006, 13.429], [0.741, 22.256, 13.468], [2.566, 3.664, 13.884], [2.716, 8.936, 13.862], [2.597, 14.067, 13.928], [2.658, 19.364, 13.888], [2.682, 24.609, 13.918], [4.163, 2.482, 14.314], [4.221, 7.713, 14.377], [4.228, 12.922, 14.327], [4.2, 18.132, 14.307], [4.233, 23.352, 14.312], [1.4, 5.031, 14.692], [1.534, 10.311, 14.682], [1.435, 15.491, 14.66], [1.48, 20.725, 14.699], [1.443, 25.945, 14.695], [2.987, 1.082, 15.144], [3.039, 6.247, 15.134], [3.251, 11.363, 15.083], [3.062, 16.678, 15.041], [3.282, 21.797, 15.121], [-0.15, 3.915, 15.484], [0.442, 8.802, 15.511], [-0.03, 14.35, 15.502], [0.243, 19.298, 15.487], [0.247, 24.492, 15.532], [7.756, 14.861, 17.615], [5.221, 36.702, 17.553], [7.716, 23.666, 17.62], [5.227, 19.247, 17.448], [7.912, 32.325, 17.15], [5.295, 27.948, 17.578], [6.508, 16.997, 17.571], [3.956, 38.811, 17.626], [6.508, 25.801, 17.622], [3.875, 21.492, 17.147], [6.52, 34.536, 17.307], [4.119, 30.102, 17.355], [5.248, 14.862, 17.439], [7.84, 36.68, 17.5], [5.223, 23.645, 17.393], [7.841, 19.306, 17.628], [5.428, 32.363, 17.635], [7.822, 27.934, 17.146], [3.931, 17.057, 17.496], [6.532, 38.809, 17.375], [3.927, 25.802, 17.552], [6.461, 21.456, 17.503], [3.941, 34.482, 17.58], [6.7, 30.152, 17.555], [5.256, 16.322, 19.686], [7.803, 38.139, 19.721], [5.28, 25.054, 19.729], [7.806, 20.719, 19.716], [5.233, 33.78, 19.75], [7.905, 29.387, 19.67], [3.97, 18.519, 19.696], [6.532, 14.138, 19.694], [4.02, 27.237, 19.725], [6.539, 22.877, 19.738], [3.962, 35.972, 19.724], [6.55, 31.568, 19.763], [7.828, 16.346, 19.74], [5.268, 38.138, 19.713], [7.853, 25.06, 19.755], [5.222, 20.676, 19.684], [7.759, 33.732, 19.652], [5.289, 29.431, 19.706], [6.522, 18.523, 19.72], [3.982, 14.16, 19.73], [6.594, 27.266, 19.736], [3.995, 22.858, 19.635], [6.533, 35.933, 19.707], [3.967, 31.594, 19.63], [7.829, 17.799, 21.905], [5.263, 39.6, 21.905], [7.829, 26.519, 21.905], [5.263, 22.159, 21.905], [7.829, 35.24, 21.905], [5.263, 30.88, 21.905], [3.981, 15.619, 21.905], [6.546, 37.42, 21.905], [3.981, 24.339, 21.905], [6.546, 19.979, 21.905], [3.981, 33.06, 21.905], [6.546, 28.7, 21.905], [5.264, 17.799, 21.905], [7.829, 39.6, 21.905], [5.264, 26.519, 21.905], [7.829, 22.159, 21.905], [5.264, 35.24, 21.905], [7.829, 30.88, 21.905], [6.546, 15.619, 21.905], [3.981, 37.42, 21.905], [6.546, 24.339, 21.905], [3.981, 19.979, 21.905], [6.546, 33.06, 21.905], [3.981, 28.7, 21.905], [7.829, 14.892, 24.051], [5.263, 36.693, 24.051], [7.829, 23.612, 24.051], [5.263, 19.252, 24.051], [7.829, 32.333, 24.051], [5.263, 27.973, 24.051], [6.546, 17.072, 24.051], [3.981, 38.874, 24.051], [6.546, 25.793, 24.051], [3.981, 21.432, 24.051], [6.546, 34.513, 24.051], [3.981, 30.153, 24.051], [5.263, 14.892, 24.051], [7.829, 36.693, 24.051], [5.263, 23.612, 24.051], [7.829, 19.252, 24.051], [5.263, 32.333, 24.051], [7.829, 27.973, 24.051], [3.981, 17.072, 24.051], [6.546, 38.874, 24.051], [3.981, 25.793, 24.051], [6.546, 21.432, 24.051], [3.981, 34.513, 24.051], [6.546, 30.153, 24.051]]}, "run_times": ["search of a film's placings with PET-MAD (216 atoms): 248 s on 16 vCPUs (Intel Xeon).", "r²SCAN+rVV10 relaxation of a slab, 5 runs (96 to 216 atoms): 117 to 1,027 s each on 16 vCPUs (AMD EPYC, Intel Xeon).", "r²SCAN+rVV10 levels of a slab (216 atoms): 303 s on 16 vCPUs (AMD EPYC)."]}